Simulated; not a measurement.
{"formula": "ZrCoRuAl", "space_group": "F-43m", "property": "effective masses", "method": {"name": "r²SCAN without spin–orbit coupling or phonons, as the bare bands' conductivity masses, averaged over each edge's carriers at 300 K", "program": "The DFT code and BoltzTraP2 26.3.1", "known_error": "Our tests don't cover masses that fail their checks, or that are from a gap under 0.1 eV."}, "notes": ["Carrier masses, by BoltzTraP2 on the DFT code's bands in r²SCAN without spin–orbit coupling, whose gap is 0.07 eV. They are averaged over the carriers in all of a band edge's valleys at 300 K, with one relaxation time. The figures in these notes are only a guide, and aren't given as values.", "The remaining notes are on the crystal's structure and ground state.", "r²SCAN puts the magnetic metals Cr, Fe and Co too low in energy beside many of their compounds, so one that has been made can seem unstable, most of all where that element is among its competing phases.", "r²SCAN can choose the wrong magnetic order, or give one to a crystal that really has none."], "caution": "Some of these results are doubtful; see the notes after them.", "structure": {"cell": {"a": 6.148}, "sites": [["Zr", "4a", 0, 0, 0], ["Co", "4c", 0.25, 0.25, 0.25], ["Ru", "4d", 0.75, 0.75, 0.75], ["Al", "4b", 0.5, 0.5, 0.5]], "relaxed_in": "r²SCAN", "starting_structure": "a calculated one from the Open Quantum Materials Database"}, "values": {"electron_mass_mₑ": null, "hole_mass_mₑ": null}, "ground_state": {"method": "r²SCAN", "program": "dft", "energy_above_hull_meV_per_atom": 22, "magnetic_order": "antiferromagnetic", "kind_of_order_is_decided_in_this_method": false}, "notes_on_the_results": {"notes": ["Electrons: 0.40 mₑ in all directions. Their density-of-states mass, with all bands and valleys, is 3.87 mₑ. At the edge's own wavevector, the next band of its spin lies 0.34 eV higher. Among the states within 0.1 eV of the edge, that vertical distance falls to zero.", "Holes: 0.24 mₑ in all directions. Their density-of-states mass, with all bands and valleys, is 0.85 mₑ. Two bands of one spin meet at the edge, to within 5 meV.", "The magnetic cell is twice as large as the crystal's primitive cell. That folds the bands, so the next band can be the same one, brought from another wavevector.", "With a gap under 0.1 eV the masses are unsure, since a slight error in the levels could close it, or change a light mass greatly.", "The remaining notes are on the crystal's structure and ground state.", "The magnetic order is undecided, since the lowest states are too close to rank with confidence. Only some starts reach its moments, and DFT often gives such a metal moments that the real one lacks, so this one's may not be real.", "Calculated moments can open a gap as narrow as this crystal's in one that is really a metal, as r²SCAN's do in TaSe₂, though a real gap may also be wider."]}, "run_times": {"this_property": ["r²SCAN single point with band energies, 6 runs (8 atoms, 2,048 k-points, spin-polarised): from 29 s (bands at 58 k-points) to 42 s (bands at 320 k-points) on 16 vCPUs (AMD EPYC), summing to 3.5 min.", "BoltzTraP2, band interpolation and Boltzmann transport (8 atoms, 10 bands, 834 irreducible k-points): 49 s on 4 vCPUs (AMD EPYC).", "Together these used 60 vCPU-minutes."]}}